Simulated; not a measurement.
{"formula": "ScHfPSe", "space_group": "R3m", "property": "plasma frequency and Fermi velocity", "method": {"name": "r²SCAN", "program": "The DFT code and BoltzTraP2 26.3.1", "known_error": "In our tests on 28 metals, its plasma frequencies missed the measured ones by 13% in the median and were mostly too high, most of all in the magnets Fe and FeSn, at 1.7 and 2.6 times the measured."}, "notes": ["BoltzTraP2 interpolated the bands from 1943 irreducible k-points. The sums over the Fermi surface are at 300 K, without spin–orbit coupling. The plasma frequency is Drude's, unscreened. All electrons are taken to have one mean free path λ, which isn't calculated. Correlations that make electrons heavier are left out."], "values": {"plasma_frequency_eV": 1.93, "rms_fermi_velocity_1e5_m_per_s": 3.78, "resistivity_times_mean_free_path_1e-16_ohm_m2": 54.8, "lowest_plasma_frequency_eV": 1.31, "highest_plasma_frequency_eV": 2.17, "resistivity_times_mean_free_path_along_best_axis_1e-16_ohm_m2": 43.9, "resistivity_times_mean_free_path_along_worst_axis_1e-16_ohm_m2": 109}, "structure": {"cell": {"a": 3.7, "c": 19.572}, "sites": [["Sc", "3a", 0, 0, 0], ["Hf", "3a", 0, 0, 0.1898], ["P", "3a", 0, 0, 0.5933], ["Se", "3a", 0, 0, 0.7649]], "relaxed_in": "r²SCAN", "starting_structure": "a calculated one from the Alexandria database"}, "ground_state": {"method": "r²SCAN", "program": "dft", "energy_above_hull_meV_per_atom": 101, "magnetic_order": "none"}, "notes_on_the_results": {"notes": ["The plasma frequency is 2.17 eV in the ab plane and 1.31 along c, with a root mean square of 1.93. On their own k-mesh, these sums have 0.19 states per eV and atom at the Fermi level.", "The resistivity times λ is 43.9 × 10⁻¹⁶ Ω m² in the ab plane and 109 along c, with a harmonic mean of 54.8."]}, "run_times": {"this_property": ["r²SCAN single point with band energies, 5 runs (4 atoms, 578 k-points): from 13 s (bands at 132 k-points) to 28 s (bands at 320 k-points) on 4 vCPUs (AMD EPYC), summing to 1.7 min.", "r²SCAN single point with band energies, 2 runs (4 atoms, 578 k-points): 13 s (bands at 728 k-points) and 18 s (bands at 1,943 k-points) on 16 vCPUs (AMD EPYC).", "BoltzTraP2, band interpolation and Boltzmann transport, 4 runs (4 atoms, 3 bands): from 4 s (132 irreducible k-points) to 30 s (1,943 irreducible k-points) on 4 vCPUs (Intel Xeon), summing to 43 s.", "Together these used 18 vCPU-minutes."]}}